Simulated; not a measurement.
{"formula": "HfRh8Sb2", "space_group": "Immm", "property": "relaxed structure and formation energy", "method": {"name": "r²SCAN", "program": "dft", "known_error": "On alloys and other crystals with few anions or none in our tests, it missed measured formation enthalpies by 0.05 eV per atom and volumes by 1.5% on average. Its competing phases and elements may have used any of our builds. Put on one zero, their energies agreed within 0.13 meV per atom in nine of ten, but about one magnetic run in fifty ended in another state."}, "notes": ["A learned potential took the relaxation's first steps, and DFT finished it. No distortion of lower symmetry was looked for, except any that an order of spins or orbitals brings, so the crystal may be unstable against one.", "The values with spin–orbit coupling rest on a further run, with no atom moved. All the others leave it out.", "The hull is built from a list of measured and predicted phases of these elements, in the same method. Most of those were relaxed by a learned potential and then loosely by DFT, which in a few left the potential's cell as it was.", "In our tests the cohesive energies of 22 transition metals missed by 0.4 eV per atom on average, and a compound carries its elements' errors in proportion.", "The states at the Fermi level are averaged over about 0.1 eV.", "A label such as Rh1 counts that element's sites, in the structure's order.", "The formation energy is relative to hcp Hf, fcc Rh and rhombohedral Sb.", "Our list of phases has no other structure of this formula, so none was compared."], "values": {"formation_energy_eV_per_atom": -0.433, "energy_above_hull_meV_per_atom": 55, "cohesive_energy_eV_per_atom": 5.43, "band_gap_eV": 0.0, "states_at_fermi_level_per_eV_per_atom": 0.68, "unenhanced_sommerfeld_coefficient_mJ_per_K2_per_mol_of_atoms": 1.61, "density_g_per_cm3": 11.76, "volume_Å3_per_atom": 15.99, "magnetic_order": "none", "formation_energy_with_spin_orbit_eV_per_atom": -0.43, "band_gap_with_spin_orbit_eV": 0.0, "states_at_fermi_level_with_spin_orbit_per_eV_per_atom": 0.69, "dimensions_of_bonding": 3, "is_polar": false, "nearest_neighbours_Å": {"Rh–Sb": 2.65, "Rh–Rh": 2.7, "Hf–Rh": 2.74}, "neighbours": {"Hf": "12 Rh (4 at 2.74, 4 at 2.77 and 4 at 2.81 Å) [cuboctahedron]", "Rh1": "2 Sb at 2.65 Å, 7 Rh (2 at 2.70, 4 at 2.88 and 1 at 3.25 Å) and 2 Hf at 2.81 Å", "Rh2": "8 Rh (2 at 2.70, 4 at 2.74 and 2 at 2.79 Å), 2 Hf at 2.74 Å and 2 Sb at 2.94 Å [cuboctahedron]", "Rh3": "3 Sb (2 at 2.65 and 1 at 2.69 Å), 7 Rh at 2.74 to 2.88 Å and 1 Hf at 2.77 Å", "Sb": "10 Rh (6 at 2.65, 2 at 2.69 and 2 at 2.94 Å)"}, "lowest_mixture_of_other_formulas": [{"formula": "Hf2Rh5Sb", "space_group": "Pbam", "share_of_atoms": 0.364, "formation_energy_eV_per_atom": -0.921, "structure_is_from": "Alexandria"}, {"formula": "Rh3Sb2", "space_group": "Cmcm", "share_of_atoms": 0.341, "formation_energy_eV_per_atom": -0.449, "structure_is_from": "our own calculations"}, {"formula": "Rh", "share_of_atoms": 0.295}], "energy_above_that_mixture_meV_per_atom": 55}, "structure": {"cell": {"a": 4.018, "b": 7.172, "c": 12.204}, "sites": [["Hf", "2a", 0, 0, 0], ["Rh", "4h", 0, 0.2267, 0.5], ["Rh", "4j", 0.5, 0, 0.1521], ["Rh", "8l", 0, 0.2591, 0.1683], ["Sb", "4i", 0, 0, 0.3281]], "relaxed_in": "r²SCAN", "before_relaxation": {"source": "a calculated one from the Alexandria database", "space_group": "Immm", "cell": {"a": 4.073, "b": 7.172, "c": 12.319}, "sites": [["Hf", "2a", 0, 0, 0], ["Rh", "4h", 0, 0.223, 0.5], ["Rh", "4j", 0.5, 0, 0.1505], ["Rh", "8l", 0, 0.2621, 0.1671], ["Sb", "4i", 0, 0, 0.3255]]}}, "notes_on_the_results": {"notes": ["No lower state came from starting with parallel or opposed spins."]}, "run_times": {"relaxation_and_ground_state": ["The learned potential PET-MAD, first guess at the structure, which DFT may not use (11 atoms): 12 s on 4 vCPUs (AMD EPYC).", "r²SCAN single point, 7 runs (11 atoms): from 17 s (192 k-points, light settings) to 71 s (192 k-points, spin-polarised, light settings) on 4 vCPUs (Intel Xeon), summing to 5.4 min.", "r²SCAN single point, 4 runs (22 atoms, 96 k-points, spin-polarised, light settings): 14 to 46 s each on 16 vCPUs, summing to 2.0 min.", "r²SCAN relaxation (11 atoms, 243 k-points, 5 steps): 21 s on 16 vCPUs (Intel Xeon).", "r²SCAN single point with band energies (11 atoms, 240 k-points, bands at 192 k-points): 33 s on 16 vCPUs (Intel Xeon).", "r²SCAN single point with density of states (11 atoms, 135 k-points, 1,080-point k-mesh for the density of states): 17 s on 16 vCPUs (Intel Xeon).", "r²SCAN+SOC single point with density of states (11 atoms, 135 k-points, 1,080-point k-mesh for the density of states): 65 s on 16 vCPUs (Intel Xeon).", "Together these used 91 vCPU-minutes."]}}